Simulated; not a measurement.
{"formula": "C3H5Cl3MnN2", "space_group": "C2/c", "property": "relaxed structure and formation energy", "method": {"name": "r²SCAN+rVV10", "program": "dft", "known_error": "On molecular and organic crystals with hydrogen in our tests, none with a Hubbard U, it put 14 formation energies 0.1 eV per atom below their measured enthalpies, and made volumes 5% too small, on average. Its competing phases and elements may have used one too. Put on one zero, their energies agreed within 0.13 meV per atom in nine of ten, but about one magnetic run in fifty ended in another state."}, "notes": ["The hull is built from a list of measured and predicted phases of these elements, in the same method. Most of those were relaxed by a learned potential and then loosely by DFT, which in a few left the potential's cell as it was.", "In our tests the cohesive energies of 22 transition metals missed by 0.4 eV per atom on average, and a compound carries its elements' errors in proportion.", "The formation energy leaves out zero-point energy, which matters with so much hydrogen, and in our tests those of compounds rich in N–H bonds lay 0.06 to 0.19 eV per atom below their measured enthalpies.", "An organic compound can lie far above the hull and still keep, since its bonds change only over high barriers.", "The groups are judged by their atoms' distances, and leave out bonds to metals.", "A label such as C1 counts that element's sites, in the structure's order.", "The formation energy is relative to antiferromagnetic δ-Mn (lower in r²SCAN+rVV10 than its usual form), graphite, N₂ molecules, H₂ molecules and Cl₂ molecules.", "Our list of phases has no other structure of this formula, so none was compared.", "Its gap is called direct or indirect in the zone of the magnetic cell, which is twice as large as the crystal's primitive cell and folds its bands.", "Without a U, the gap in r²SCAN+rVV10 of a compound with moments on an open d shell can be several times too narrow.", "r²SCAN+rVV10 can choose the wrong magnetic order, or give one to a crystal that really has none."], "values": {"formation_energy_eV_per_atom": -0.518, "energy_above_hull_meV_per_atom": 192, "cohesive_energy_eV_per_atom": 4.22, "band_gap_eV": 3.06, "gap_is_direct": false, "least_direct_gap_eV": 3.16, "density_g_per_cm3": 2.1, "volume_Å3_per_atom": 13.03, "magnetic_order": "antiferromagnetic", "kind_of_order_is_decided_in_this_method": true, "net_moment_μB_per_formula_unit": 0.0, "covalent_groups_of_non_metals_per_formula_unit": {"C3H5N2": 1}, "dimensions_of_bonding": 1, "is_polar": false, "nearest_neighbours_Å": {"N–H": 1.04, "C–H": 1.08, "H–Cl": 2.1, "Mn–Cl": 2.43}, "neighbours": {"Mn": "6 Cl at 2.43 to 2.64 Å [MnCl₆ octahedron, angles 84 to 96°]", "C1 and C3": "1 H at 1.08 Å, 1 N at 1.33 to 1.34 Å and 1 C at 1.39 Å (N–C–C 108°)", "C2": "1 H at 1.08 Å and 2 C at 1.39 Å (C–C–C 106°)", "N1 and N2": "1 H at 1.04 Å, 1 N at 1.34 Å and 1 C at 1.33 to 1.34 Å (N–N–C 109°)", "H1 and H4": "1 N at 1.04 Å, facing 1 Cl at 2.10 to 2.11 Å (N–H···Cl 157 to 163°)", "H2, H3 and H5": "1 C at 1.08 Å", "Cl1": "2 H at 2.10 and 2.11 Å (bonded to other atoms) and 1 Mn at 2.43 Å", "Cl2": "3 Mn (1 at 2.55, 1 at 2.62 and 1 at 2.64 Å)", "Cl3": "2 Mn at 2.49 and 2.50 Å (96° apart)"}, "shortest_distances_of_other_pairs_Å": {"Mn–Mn": 3.7}, "lowest_mixture_of_other_formulas": [{"formula": "NH4MnCl3", "space_group": "P2_1/c", "share_of_atoms": 0.536, "formation_energy_eV_per_atom": -1.03, "structure_is_from": "Alexandria"}, {"formula": "C", "share_of_atoms": 0.214}, {"formula": "Mn(NH3)2Cl2", "space_group": "C2/m", "share_of_atoms": 0.131, "formation_energy_eV_per_atom": -0.808, "structure_is_from": "the Materials Project"}, {"formula": "NH4Cl", "space_group": "P-43m", "share_of_atoms": 0.071, "formation_energy_eV_per_atom": -0.706, "structure_is_from": "the Materials Project"}, {"formula": "N2", "space_group": "P4_2/mnm", "share_of_atoms": 0.048, "formation_energy_eV_per_atom": -0.047, "structure_is_from": "the Materials Project"}], "energy_above_that_mixture_meV_per_atom": 192}, "measured": ["Measured at 100 K: a = 22.561 Å, b = 3.741 Å, c = 20.895 Å and β = 121.54° (Adams et al., Inorganic Chemistry, 2010; COD 4317017). The relaxed volume is 2.9% smaller. In the measured cell, the relaxed fractional coordinates put every atom but H within 0.07 Å of its measured place, and every H within 0.21 Å. A measured place of H is often rough, above all where it was found with X-rays, which hardly see H and put it too near the atom that it is bonded to.", "Measured: volume 13.42 Å³/atom (100 K, diffraction)."], "structure": {"cell": {"a": 22.297, "b": 3.705, "c": 20.699, "beta": 121.42}, "sites": [["Mn", "8f", 0.2063, 0.0356, 0.2965], ["C", "8f", 0.0155, 0.3941, 0.4281], ["C", "8f", 0.0835, 0.3112, 0.4858], ["C", "8f", 0.1271, 0.434, 0.461], ["N", "8f", 0.0193, 0.4424, 0.8728], ["N", "8f", 0.0866, 0.4186, 0.8928], ["H", "8f", 0.0201, 0.3345, 0.6781], ["H", "8f", 0.0353, 0.3485, 0.0787], ["H", "8f", 0.1005, 0.1796, 0.539], ["H", "8f", 0.0988, 0.3033, 0.8555], ["H", "8f", 0.1833, 0.4254, 0.4871], ["Cl", "8f", 0.0852, 0.0253, 0.2661], ["Cl", "8f", 0.1745, 0.4677, 0.6934], ["Cl", "8f", 0.2418, 0.4629, 0.8903]], "relaxed_in": "r²SCAN+rVV10", "before_relaxation": {"source": "a measured one from the Crystallography Open Database", "space_group": "C2/c", "cell": {"a": 22.561, "b": 3.741, "c": 20.895, "beta": 121.54}, "sites": [["Mn", "8f", 0.2053, 0.0299, 0.2951], ["C", "8f", 0.0168, 0.3987, 0.4262], ["C", "8f", 0.0832, 0.3219, 0.4844], ["C", "8f", 0.1272, 0.437, 0.4608], ["N", "8f", 0.0212, 0.4454, 0.8716], ["N", "8f", 0.0882, 0.4222, 0.8929], ["H", "8f", 0.0142, 0.3699, 0.6714], ["H", "8f", 0.025, 0.3488, 0.0748], ["H", "8f", 0.0962, 0.2127, 0.5309], ["H", "8f", 0.104, 0.3283, 0.866], ["H", "8f", 0.1764, 0.4183, 0.4884], ["Cl", "8f", 0.0849, 0.02, 0.2655], ["Cl", "8f", 0.1751, 0.4726, 0.694], ["Cl", "8f", 0.241, 0.4686, 0.8888]]}}, "notes_on_the_results": {"notes": ["DFT reaches this structure both by itself and after a learned potential has taken the relaxation's first steps. No distortion of lower symmetry was looked for, except any that an order of spins or orbitals brings, so the crystal may be unstable against one.", "Through its 6 Cl, Mn shares edges with 4 Mn. That count leaves out C and N.", "The strongest bonds, judged by their lengths, form chains and separate C₃H₅N₂ groups, and the shortest contact between those is H–Cl at 2.10 Å. Between atoms other than H it is N–Cl at 3.08 Å.", "The relaxed crystal is itself among the listed phases, and the Materials Project or the COD lists a sample in its space group."]}, "run_times": {"relaxation_and_ground_state": ["The learned potential PET-OMat, first guess at the structure, which DFT may not use (56 atoms): 29 s on 4 vCPUs (AMD EPYC).", "r²SCAN+rVV10 single point, 16 runs (spin-polarised): from 13 s (56 atoms, 12 k-points, light settings) to 33 s (112 atoms, 12 k-points, light settings) on 16 vCPUs (AMD EPYC), summing to 5.6 min.", "r²SCAN+rVV10 relaxation, 6 runs (spin-polarised): from 41 s (56 atoms, 12 k-points, 8 steps) to 3.0 min (112 atoms, 30 k-points, 5 steps) on 16 vCPUs (AMD EPYC), summing to 8.7 min.", "r²SCAN+rVV10 single point with band energies, 2 runs (112 atoms, 30 k-points, spin-polarised): 2.6 min (bands at 22 k-points) and 3.5 min (bands at 45 k-points) on 16 vCPUs (AMD EPYC).", "Together these used 5.5 vCPU-hours."]}}